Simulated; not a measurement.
{"formula": "VRu2Rh8", "space_group": "C2/m", "property": "orbital make-up of the electronic states", "method": {"name": "r²SCAN, with Löwdin's projections of the states", "program": "our DFT code", "known_error": "In our tests on 61 crystals, our DFT code and VASP agreed within 0.05 eV on a centre and 1 point on a share nine times in ten, but another choice of orbitals often changes a share by 10 to 60% of itself, and typically moves a centre by 0.1 eV, or by 0.3 for an early metal's d and 0.7 for a metal's p."}, "notes": ["Our DFT code projects the states on free atoms' orbitals, made orthogonal by Löwdin's method, and our own script averages over energy, so counts and shares are approximate.", "A shell's centre is the mean energy of the middle 80% of its filled states, over all its element's atoms, and its marks are the means around their 10% and 90% points. Its count includes its share of the bonds, so a formally empty shell has one too.", "Energies are from the Fermi level, and states are counted down to −12 eV, or −17 for V 3d. A shell may have gaps between its marks, so its centre is a mean and needn't be a level. Weight in a distant band can pull a mark far out, and the centre too.", "Densities of states are of both spins, and are converged to about 5%, except beside narrow peaks and in dips. Those at the Fermi level are averaged over about 0.1 eV, so beside a steep edge they take in its tail.", "The rest of the states lies in shells that aren't named, such as most elements' outer s, or in no orbital, as between the atoms. Most metals' empty p shells aren't projected on, so their neighbours' counts and shares take in part of that weight."], "values": {"filled_shells": {"V 3d": {"electrons_per_atom": 3.7, "centre_eV": -2.32, "lower_mark_eV": -5.1, "upper_mark_eV": -0.4}, "Ru 4d": {"electrons_per_atom": 7.1, "centre_eV": -3.08, "lower_mark_eV": -5.6, "upper_mark_eV": -0.6}, "Rh 4d": {"electrons_per_atom": 8.2, "centre_eV": -3.17, "lower_mark_eV": -5.5, "upper_mark_eV": -0.8}}, "states_at_the_fermi_level_per_eV_per_atom": 1.02, "mean_states_per_eV_per_atom_in_ranges_from_the_fermi_level": {"−1.5 to 0 eV": 1.2, "−0.3 to 0 eV": 0.99, "0 to 0.3 eV": 1.08, "0 to 1.5 eV": 1.2}, "shares_at_the_fermi_level_percent": {"Rh 4d": 62, "Ru 4d": 23, "V 3d": 9, "the rest": 6}, "states_at_the_fermi_level_per_eV_per_atom_of_its_element": {"V 3d": 1.01, "Ru 4d": 1.31, "Rh 4d": 0.87}}, "structure": {"cell": {"a": 13.674, "b": 3.79, "c": 5.98, "beta": 105.11}, "sites": [["V", "2a", 0, 0, 0], ["Ru", "4i", 0.2743, 0, 0.3691], ["Rh", "4i", 0.093, 0, 0.448], ["Rh", "4i", 0.1809, 0, 0.9159], ["Rh", "4i", 0.3653, 0, 0.8169], ["Rh", "4i", 0.454, 0, 0.2676]], "relaxed_in": "r²SCAN", "starting_structure": "a calculated one from the Alexandria database"}, "ground_state": {"method": "r²SCAN", "program": "our DFT code", "energy_above_hull_meV_per_atom": 41, "magnetic_order": "none"}, "notes_on_the_results": {"notes": ["Within 1.5 eV of the Fermi level the density of states, per eV and atom and averaged over about 0.1 eV, is highest (1.51) at +1.35 eV. Within 1.5 eV of the Fermi level it is lowest (0.97) at −0.10 eV."]}, "run_times": {"this_property": ["Our DFT code, r²SCAN single point with density of states (11 atoms, 600 k-points, 3,888-point k-mesh for the density of states): 3.9 min on 16 vCPUs (Intel Xeon)."]}}